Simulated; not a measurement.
{"formula": "Fe3Rh2Ir3", "space_group": "Pmmm", "property": "Mössbauer parameters", "of": {"nucleus": "193Ir"}, "method": {"name": "r²SCAN", "program": "dft", "known_error": "These runs use the DFT code's usual PAW data, as the ground state did."}, "notes": ["The hyperfine field rests on the calculated magnetic order, leaves out its orbital and dipolar parts, which can be as large, and isn't given as a value. It has hardly been tested at this nucleus, and may be several times off.", "Spin–orbit coupling is left out, which can move the gradients at and beside Ir. In our tests it moved some heavy elements' by next to nothing, and Bi's in Bi₂Se₃ by over half.", "The gradients are those of the magnetic state, whose order, uneven filling of the orbitals or slight distortion can give a site a gradient or an asymmetry that the structure's symmetry forbids.", "Where the asymmetry is near 1, the signs and Vzz's axis say little.", "The remaining notes are on the crystal's structure and ground state.", "r²SCAN puts the magnetic metals Cr, Fe and Co too low in energy beside many of their compounds, so one that has been made can seem unstable, most of all where that element is among its competing phases.", "r²SCAN can give a metal moments that are too large, or that the real one lacks, and can choose the wrong order."], "structure": {"cell": {"a": 3.847, "b": 3.849, "c": 7.244}, "sites": [["Fe", "1a", 0, 0, 0], ["Fe", "1c", 0, 0, 0.5], ["Fe", "1f", 0.5, 0.5, 0], ["Rh", "2r", 0, 0.5, 0.2425], ["Ir", "1h", 0.5, 0.5, 0.5], ["Ir", "2s", 0.5, 0, 0.2418]], "relaxed_in": "r²SCAN", "starting_structure": "a calculated one from the Alexandria database"}, "values": {"sites": {"Ir1": {"isomer_shift_mm_per_s": 0.5, "quadrupole_splitting_mm_per_s": -1.27, "Vzz_1e21_V_per_m2": -7.82, "asymmetry": 0.59, "Vzz_axis": "along c", "contact_hyperfine_field_T": null}, "Ir2": {"isomer_shift_mm_per_s": 0.64, "quadrupole_splitting_mm_per_s": -0.93, "Vzz_1e21_V_per_m2": -5.29, "asymmetry": 0.96, "Vzz_axis": "along b", "contact_hyperfine_field_T": null}}, "mean_isomer_shift_mm_per_s": 0.59}, "ground_state": {"method": "r²SCAN", "program": "dft", "energy_above_hull_meV_per_atom": 64, "magnetic_order": "ferrimagnetic"}, "notes_on_the_results": {"notes": ["The parameters are for atoms at rest. Velocities are for the γ ray of 73 keV. The splitting has the sign of eQVzz, for the ground level's tabulated quadrupole moment Q of +751 mb (Stone, IAEA, INDC(NDS)-0833, 2021). A site's number counts its element's sites in the structure's order.", "At Ir1 the calculation gives a contact hyperfine field of −50.2 T, counted as positive along the crystal's net spin moment.", "At Ir2 the calculation gives a contact hyperfine field of −15.4 T, counted as positive along the crystal's net spin moment.", "By Löwdin's projections in the DFT code, Ir1's d orbitals hold 7.93 electrons, and dxy + dx²−y² − (dxz + dyz)/2 − dz² is +0.07, with z along the axis of Vzz; Ir2's d orbitals hold 8.03 electrons, and dxy + dx²−y² − (dxz + dyz)/2 − dz² is +0.06, with z along the axis of Vzz. These counts move charge from anions to cations, so they compare only between sites with like neighbours, and to about 0.03 electron. A positive imbalance makes Vzz more positive, but uneven p orbitals, which aren't counted, often outweigh it.", "The isomer shift is against Ir metal, from the density at the nucleus by a straight line that is fitted to the measured shifts of 7 sites. So few sites make the known error itself unsure, and five of them are complex ions, which we calculated in salts of our own choice."]}, "run_times": {"this_property": ["r²SCAN single point with electric field gradients (8 atoms, 3,600 k-points, spin-polarised): 63 s on 16 vCPUs (Intel Xeon).", "r²SCAN single point with electric field gradients on a coarser k-mesh as a check (8 atoms, 1,728 k-points, spin-polarised): 1.7 min on 16 vCPUs (Intel Xeon).", "r²SCAN single point (8 atoms, 800 k-points, spin-polarised): 40 s on 16 vCPUs (AMD EPYC).", "Together these used 54 vCPU-minutes."]}}